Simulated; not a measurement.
{"formula": "C24H26N6O4", "space_group": "P-1", "property": "Bader charges", "method": {"name": "r²SCAN+rVV10, with Bader's analysis of the density", "program": "our DFT code", "known_error": "In our tests on over 100 crystals, our DFT code's and VASP's mean charges of an element differed by 0.01 e in the median, and by about 0.3 e at most, in perchlorates, where our DFT code's match a calculation with all the electrons."}, "notes": ["Sites are numbered by element in the order of the structure's list, and are given only where an element's atoms differ by 0.05 e or more.", "A Bader charge is not an oxidation state: in a salt it's usually smaller, and in an alloy it also counts how the atoms share the space.", "Our own script averages the atoms' charges, and gives any maximum of the density on a bond between two like atoms of a non-metal or metalloid to those atoms.", "The remaining notes are on the crystal's structure and ground state.", "In a crystal of molecules, the gap in r²SCAN+rVV10 was typically 35 to 45% narrower than by G₀W₀ in our tests."], "structure": {"cell": {"a": 5.432, "b": 6.7, "c": 14.856, "alpha": 79.11, "beta": 83.94, "gamma": 76.66}, "sites": [["C", "2i", 0.0325, 0.1186, 0.2851], ["C", "2i", 0.0478, 0.9073, 0.3182], ["C", "2i", 0.1087, 0.704, 0.0396], ["C", "2i", 0.1143, 0.9331, 0.0249], ["C", "2i", 0.1167, 0.4573, 0.4759], ["C", "2i", 0.109, 0.1917, 0.7171], ["C", "2i", 0.1456, 0.7782, 0.7773], ["C", "2i", 0.2246, 0.8005, 0.3922], ["C", "2i", 0.284, 0.0762, 0.7792], ["C", "2i", 0.3145, 0.5622, 0.0959], ["C", "2i", 0.4398, 0.2446, 0.4259], ["C", "2i", 0.46, 0.4398, 0.3823], ["H", "2i", 0.0733, 0.3216, 0.9257], ["H", "2i", 0.0957, 0.3575, 0.6958], ["H", "2i", 0.1208, 0.9808, 0.091], ["H", "2i", 0.1165, 0.6498, 0.9743], ["H", "2i", 0.1568, 0.2016, 0.3081], ["H", "2i", 0.1556, 0.8665, 0.4542], ["H", "2i", 0.1675, 0.6132, 0.8042], ["H", "2i", 0.2897, 0.9585, 0.9855], ["H", "2i", 0.4131, 0.8316, 0.3724], ["H", "2i", 0.4117, 0.1485, 0.8072], ["H", "2i", 0.4061, 0.5047, 0.6693], ["H", "2i", 0.4819, 0.2728, 0.1281], ["H", "2i", 0.4316, 0.9022, 0.5804], ["O", "2i", 0.345, 0.3654, 0.0863], ["O", "2i", 0.4377, 0.6191, 0.1468], ["N", "2i", 0.2263, 0.2561, 0.484], ["N", "2i", 0.2556, 0.5757, 0.4146], ["N", "2i", 0.3053, 0.8717, 0.8073]], "relaxed_in": "r²SCAN+rVV10", "starting_structure": "a measured one from the Crystallography Open Database"}, "values": {"mean_charges_e": {"C": 0.41, "H": 0.11, "O": -1.26, "N": -1.29}, "charges_of_unlike_sites_e": {"C1": -0.03, "C2": -0.02, "C3": 0.01, "C4": 0.04, "C5": 1.03, "C6": -0.02, "C7": 0.55, "C8": 0.36, "C9": 0.53, "C10": 1.65, "C11": 0.45, "C12": 0.36, "H1": 0.04, "H2": 0.05, "H3": 0.01, "H4": 0.04, "H5": 0.08, "H6": 0.12, "H7": 0.09, "H8": 0.01, "H9": 0.07, "H10": 0.14, "H11": 0.1, "H12": 0.63, "H13": 0.1, "N1": -1.24, "N2": -1.31, "N3": -1.33}, "mean_basin_volumes_Å3": {"C": 8.9, "H": 5.7, "O": 17.8, "N": 13.3}}, "ground_state": {"method": "r²SCAN+rVV10", "program": "our DFT code", "energy_above_hull_meV_per_atom": 181, "magnetic_order": "none"}, "notes_on_the_results": {"notes": ["The remaining notes are on the crystal's structure and ground state.", "Its volume ends 6% smaller than in the measured structure from which it began. The calculation leaves out thermal and zero-point expansion."]}, "run_times": {"this_property": ["Our DFT code, r²SCAN+rVV10 single point with Bader charges (60 atoms, 80 k-points): 45 s on 16 vCPUs (AMD EPYC)."]}}